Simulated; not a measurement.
{"formula": "VW4Cr3", "space_group": "P4/mmm", "property": "plasma frequency and Fermi velocity", "method": {"name": "r²SCAN", "program": "The DFT code and BoltzTraP2 26.3.1", "known_error": "In our tests on 28 metals, its plasma frequencies missed the measured ones by 13% in the median and were mostly too high, most of all in the magnets Fe and FeSn, at 1.7 and 2.6 times the measured."}, "notes": ["BoltzTraP2 interpolated the bands from 7688 irreducible k-points. The sums over the Fermi surface are at 300 K, without spin–orbit coupling. The plasma frequency is Drude's, unscreened. All electrons are taken to have one mean free path λ, which isn't calculated. Correlations that make electrons heavier are left out.", "The remaining notes are on the crystal's structure and ground state.", "r²SCAN puts the magnetic metals Cr, Fe and Co too low in energy beside many of their compounds, so one that has been made can seem unstable, most of all where that element is among its competing phases."], "values": {"plasma_frequency_eV": 5.23, "rms_fermi_velocity_1e5_m_per_s": 5.12, "resistivity_times_mean_free_path_1e-16_ohm_m2": 10.3, "lowest_plasma_frequency_eV": 4.85, "highest_plasma_frequency_eV": 5.41, "resistivity_times_mean_free_path_along_best_axis_1e-16_ohm_m2": 9.82, "resistivity_times_mean_free_path_along_worst_axis_1e-16_ohm_m2": 11.4}, "structure": {"cell": {"a": 3.022, "c": 12.132}, "sites": [["V", "1a", 0, 0, 0], ["W", "2h", 0.5, 0.5, 0.1285], ["W", "2h", 0.5, 0.5, 0.3762], ["Cr", "1b", 0, 0, 0.5], ["Cr", "2g", 0, 0, 0.2519]], "relaxed_in": "r²SCAN", "starting_structure": "a calculated one from the Alexandria database"}, "ground_state": {"method": "r²SCAN", "program": "dft", "energy_above_hull_meV_per_atom": 132, "magnetic_order": "none"}, "notes_on_the_results": {"notes": ["The plasma frequency is 5.41 eV in the ab plane and 4.85 along c, with a root mean square of 5.23. On their own k-mesh, these sums have 0.55 states per eV and atom at the Fermi level.", "The resistivity times λ is 9.82 × 10⁻¹⁶ Ω m² in the ab plane and 11.4 along c, with a harmonic mean of 10.3."]}, "run_times": {"this_property": ["r²SCAN single point with band energies, 2 runs (8 atoms, 392 k-points): 19 s (bands at 84 k-points) and 22 s (bands at 180 k-points) on 4 vCPUs (AMD EPYC).", "r²SCAN single point with band energies, 15 runs (8 atoms, 392 k-points): from 11 s (bands at 320 k-points) to 23 s (bands at 1,281 k-points) on 16 vCPUs, summing to 3.9 min.", "BoltzTraP2, band interpolation and Boltzmann transport, 5 runs (8 atoms, 7 bands): from 6 s (84 irreducible k-points) to 69 s (2,921 irreducible k-points) on 4 vCPUs (AMD EPYC), summing to 1.7 min.", "BoltzTraP2, band interpolation and Boltzmann transport (8 atoms, 7 bands, 7,688 irreducible k-points): 7.2 min on 32 vCPUs (AMD EPYC).", "Together these used 5.0 vCPU-hours."]}}